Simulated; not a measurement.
{"formula": "CaPd4In6", "space_group": "P-6m2", "property": "optical response and colour of a metal", "method": {"name": "r²SCAN", "program": "dft", "known_error": "In our tests on 21 metals, its reflectance near 633 nm missed the measured one by 4 percentage points in the median, but by 19 to 28 in copper, TiN and AuAl₂, and in an earlier test by 38 in VN."}, "notes": ["The spectrum is that of independent particles, without local fields or spin–orbit coupling. The free electrons' damping isn't calculated, but taken as 0.1 eV. The transitions between bands are smeared by 0.1 eV, and their lifetimes, which would smooth peaks and dips, are left out.", "A reflectance is a flat surface's at normal incidence, and the colour is that of its mirror reflection in daylight. They and ε are means over polarisations. The film is free-standing and has that mean ε, and the sunlight is AM1.5G. The sphere is far smaller than the wavelength, and a value for a range is a mean over photon energy.", "The lowest plasmon is taken as the first energy at which ε₁ rises through zero with an ε₂ under 2, or under 5 if that zero is sharp. The strongest peak of energy loss can lie far higher. Over 8 eV ε₁ often grazes zero, so the plasmon can be many eV wide, and another zero could have counted. Its energy hasn't been tested against measurement."], "values": {"unscreened_plasma_energy_of_free_electrons_eV": 5.32, "least_unscreened_plasma_energy_over_polarisations_eV": 4.43, "polarisation_of_plasmon_and_onset": "along c", "lowest_plasmon_eV": 10.94, "interband_onset_eV": null, "reflectance_percent": {"450 nm": 55, "550 nm": 69, "633 nm": 74, "650 nm": 74}, "permittivity_at_633_nm": {"ε1": -15, "ε2": 14}, "interband_ε2": {"0.5 eV": 111, "0.75 eV": 77, "1 eV": 36, "1.25 eV": 29, "1.5 eV": 24, "2 eV": 13, "3 eV": 8.0, "5 eV": 5.0}, "plasmonic_quality_−ε1/ε2_at_633_nm": 1.0, "colour_CIELAB": {"L*": 87, "a*": -2, "b*": 12, "C*": 12}, "sunlight_absorbed_by_an_opaque_piece_percent": 27, "daylight_through_a_10_nm_film_percent": 31, "width_of_hyperbolic_range_eV": 0.0, "absorption_of_a_small_sphere_in_water_um2_per_um3": {"400 to 700 nm": 23, "700 to 1350 nm": 3.2}, "mean_interband_ε2_from_800_to_2500_nm": 51}, "structure": {"cell": {"a": 7.822, "c": 4.324}, "sites": [["Ca", "1a", 0, 0, 0], ["Pd", "1c", "1/3", "2/3", 0], ["Pd", "3k", 0.7931, 0.2069, 0.5], ["In", "3j", 0.534, 0.466, 0], ["In", "3k", 0.1942, 0.8058, 0.5]], "relaxed_in": "r²SCAN", "starting_structure": "a guess, made by putting other elements into a known structure and scaling its cell"}, "ground_state": {"method": "r²SCAN", "program": "dft", "energy_above_hull_meV_per_atom": 49, "magnetic_order": "none"}, "notes_on_the_results": {"notes": ["The free electrons' plasma energy is 5.32 eV (4.4 across c and 6.8 along c). The plasmon is given for light polarised along c, where the crystal conducts best. That polarisation's ε₁ first rises through zero at 2.96 eV, but with an ε₂ of 6.7 that is too damped to count as a plasmon. The lowest zero that is sharp, or has little loss, is the plasmon at 10.94 eV.", "For light polarised along c, the ε₂ of the transitions between bands is already over 1 at 0.3 eV, the lowest energy that is looked at, so no onset is given. A clear window, in which it stays under 1 just above the plasmon, is looked for only where the plasmon lies under 5 eV.", "At 633 nm, depending on the polarisation, it reflects 72% across c and 78% along c, a contrast of 6 points.", "The absorption of a small sphere of it in water has no strong, clear peak between 0.5 and 5 eV, but rises to 98 μm² per μm³ by 5 eV. The sphere's plasmon needs ε₁ near −3.5 and a small ε₂.", "From 2.96 eV to 3.16 eV, ε₁ is negative for one polarisation and positive for another. But to count as hyperbolic it has to be larger in size than ε₂ in both, and no such range is 0.05 eV wide. Within that stretch it comes nearest at 3.04 eV, where ε is −5.1 + 8.6i across c and 0.41 + 7.7i along c."]}, "run_times": {"this_property": ["r²SCAN single point with independent-particle optics (11 atoms, 360 k-points, 174 bands, k·p interpolation between the k-points): 3.4 min on 4 vCPUs (Intel Xeon)."]}}